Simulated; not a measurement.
{"formula": "Sc2O3", "space_group": "Ia-3", "property": "the elastic constants, and the bulk, shear and Young's moduli", "method": {"name": "small strains, starting from the crystal as relaxed in BEEF-vdW", "program": "VASP 6.6.1", "run_in": "BEEF-vdW", "as_run": ["VASP strained the relaxed crystal, in BEEF-vdW."], "in_general": "The cell is strained slightly along each independent direction, its atoms are relaxed, and the elastic constants are read from the stresses, in the ground state's own method and magnetic order. The moduli are Hill's means for a dense polycrystal at 0 K. They say how a perfect crystal gives at first, and nothing of when it yields or breaks. Our DFT code, VASP or ABINIT gives the forces and stresses, and our own scripts fit the constants to them. Outside our DFT code they also relax the atoms, and they correct VASP's stress for its cutoff."}, "notes": ["VASP strained the relaxed crystal, in BEEF-vdW."], "caution": "Some of these results are doubtful; see the notes after them.", "values": {"bulk_modulus_in_GPa": null, "shear_modulus_in_GPa": null, "Young's_modulus_in_GPa": null}, "structure": {"cell": {"a": 9.925}, "sites": [["Sc", "8a", 0, 0, 0], ["Sc", "24d", 0.2855, 0, 0.25], ["O", "48e", 0.0956, 0.1416, 0.631]], "relaxed_in": "BEEF-vdW", "starting_structure": "a measured one from the Crystallography Open Database"}, "notes_on_the_results": {"notes": ["Stiffness: no reliable result. Two cells with opposite strains lie on average 0.06 meV per atom lower than they would if their stress were linear in the strain, so the stresses give no reliable elastic constants. That happens where the atoms are about to shift off their places, and any strain of that kind tips them.", "A linear fit to the stresses all the same gives, in GPa, C₁₁ = 259, C₁₂ = 113, C₄₄ = 83.0 (atoms relaxed under strains of about 1%). Hill's mean of those gives a bulk modulus of 162 GPa and a shear modulus of 79.0 GPa. These numbers may be far off, and don't count as results."]}, "run_times": {"this_calculation": ["The learned potential PET-OMat, finite-difference Hessian to precondition DFT's relaxation, 3 runs (40 atoms): 15 to 16 s each on 4 vCPUs (AMD EPYC), summing to 46 s.", "VASP, BEEF-vdW relaxation in a fixed cell for the elastic constants, 3 runs (40 atoms, 32 k-points): from 6.5 min (2 steps) to 19 min (3 steps) on 32 vCPUs (AMD EPYC), summing to 44 min.", "Together these used 24 vCPU-hours."]}}